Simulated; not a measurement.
{"step": "CH2C* → CHC* + H*", "face": "Mo(321)", "about": "Part of a network of reactions for the thermal atomic layer deposition of Mo on itself. The slab was cut from the crystal at rev-vdW-DF2's lattice (a = 3.149 Å), and is 8.2 Å thick, with its lowest 45% of atoms held. It has narrow (110) terraces, between close-packed steps. In rev-vdW-DF2's tests of this slab with Cl, CO and an adatom, a finer k-mesh than the energies' moved an energy of adsorption by up to 0.02 eV (0.9%), a wider cell (where the site was the same) by 0.010 eV (0.5%), and more held layers by 0.007 eV (0.4%), where the percentages are of those energies' mean size.", "method": "Plane-wave PAW DFT in our DFT code. rev-vdW-DF2 made the structures and vibrations, from starts that learned potentials proposed, and r²SCAN+rVV10, optB88-vdW and RPBE are single points on those structures. optB88-vdW is close kin to rev-vdW-DF2, so their agreement shows little, and RPBE has no dispersion, so it binds large fragments too weakly. A star marks what is adsorbed. Each fragment is alone in its cell on a clean face, where a film that grows is crowded and rough. Energies are electronic, with no zero-point energy unless they say so. The slab is Mo66, with its lowest 30 atoms held, in a cell of 1.11 nm² by 25 Å, with a dipole correction. Its k-mesh is 2×2 shifted for structures and 3×3 for energies, which are extrapolated from a Gaussian smearing of 0.2 eV. Each energy had a search for lower electronic states. rev-vdW-DF2's also tested for a magnet, and the other methods have spin only where it found one. Wavenumbers are with the slab held still, so by the reduced mass the stretch of a bond to one of its atoms is too low, by up to about half where that atom is much the lighter. Reactants and products are each at their lowest found, and apart, from runs that aren't among those timed here. Atoms count as bonded within 1.22 times the sum of their covalent radii plus 0.1 Å, and hollows of different stacking aren't told apart.", "search": "The learned potential PET-MAD began 18 scans and 40 guesses with the bonds half made, and refined the lowest, which it also tried at 24 other places. Another learned potential climbed from 32 copies of the lowest tops. DFT tried 3 of the lowest paths, and a lower one may exist. Moves between sites and conformers are taken to be faster than the step. One calculator jumped between all these structures, which is the likely cause of any warning on its trajectory's energy.", "known_errors": ["Against 15 barriers of small molecules on Ru, Rh, Ir and NiAl, derived from measurements (three are those of functionals that match molecular beams, one of them RPBE), the mean absolute error was 0.41 eV (46% of the mean size) in rev-vdW-DF2, 0.50 (55%) in r²SCAN+rVV10, 0.35 (39%) in optB88-vdW and 0.16 (18%) in RPBE. On average rev-vdW-DF2 put the 7 from the gas 0.56 eV (77%) too low, the 5 splittings on the surface 0.29 eV (31%) too low and the 3 recombinations 0.28 eV (22%) too high. In rev-vdW-DF2, 29 differences between them of over 0.2 eV (0.87 on average) were 58% off, and 86% had the right sign. So rev-vdW-DF2 missed our pass mark (0.2 eV and 25%, with differences under 50% off and 85% right in sign). RPBE met it. Trends between faces are barely tested. No measured case had a halogen, a precursor or a large ligand, or was on Mo or a silicide.", "A random 162 steps were searched again on PET-MAD alone, about three times as hard and from another seed. In rev-vdW-DF2 its top was over 0.1 eV lower (about 14% of a typical barrier) in 24, and that much higher in 11. Only 10 of the lower ones were converged saddles that lead to the products, and those were at most 0.5 eV lower.", "As a test of the program alone, VASP made r²SCAN+rVV10 single points on the same structures for 1099 steps of smaller fragments without spin. Its barriers differed from our DFT code's by a mean 0.004 eV (0.6% of their mean size), and by at most 0.03."], "outcome": "The top is a saddle that was converged on DFT's forces, with a negative curvature along its mode. DFT relaxations from its two sides gave the structures before and after it. Those could stop at 0.05 eV/Å, so either may be a shelf and no true minimum.", "top_above_the_reactants_eV": {"rev-vdW-DF2": 0.44, "r²SCAN+rVV10": 0.48, "optB88-vdW": 0.52, "RPBE": 0.49, "range": "0.08 eV, 17% of their mean size (0.08 eV without RPBE)"}, "reaction_energy_eV": {"rev-vdW-DF2": -0.71, "r²SCAN+rVV10": -0.8, "optB88-vdW": -0.7, "RPBE": -0.75, "range": "0.10 eV, 14% of their mean size (0.10 eV without RPBE)", "signs": "agree"}, "rates": {"about": "By transition-state theory, at kT/h over the highest in free energy of the top and the two sides, with no tunnelling, diffusion or count of equivalent paths. Where two fragments meet, a constant is per site, and is to be multiplied by both coverages. The adsorbate's atoms vibrate harmonically on a rigid slab, with imaginary modes and those under 50 cm⁻¹ raised to that, which understates the entropy of what is loosely bound.", "°C": [200, 300, 400], "forward": {"rev-vdW-DF2_zero_point_change_to_the_top_eV": -0.13, "rev-vdW-DF2_prefactor_over_the_top_at_300_°C_per_s": "1.1e+13", "log10_rate_constant_per_s": {"rev-vdW-DF2": [9.6, 10.3, 10.7], "r²SCAN+rVV10": [9.2, 9.9, 10.4], "optB88-vdW": [8.8, 9.6, 10.2], "RPBE": [9.1, 9.9, 10.4], "range": [0.8, 0.7, 0.5], "range_without_RPBE": [0.8, 0.7, 0.5]}}, "backward": {"rev-vdW-DF2_zero_point_change_to_the_top_eV": -0.02, "rev-vdW-DF2_prefactor_over_the_top_at_300_°C_per_s": "8.4e+12", "log10_rate_constant_per_s": {"rev-vdW-DF2": [0.8, 3.0, 4.5], "r²SCAN+rVV10": [-0.6, 1.8, 3.5], "optB88-vdW": [0.2, 2.4, 4.0], "RPBE": [0.0, 2.3, 3.9], "range": [1.4, 1.2, 1.0], "range_without_RPBE": [1.4, 1.2, 1.0]}}}, "in_rev-vdW-DF2": {"apart": {"CH2C*": "C to 3 Mo (×2); H to 1 Mo", "CHC*": "C to 4 Mo; C to 3 Mo", "H*": "H to 2 Mo"}, "along_the_path": {"before": {"eV_against_the_top_on_the_structures_mesh": -0.04, "parting_C2–H4_Å": 1.22, "bonded": "C to 4 Mo; C to 3 Mo; H to 1 Mo"}, "top": {"eV_against_the_top_on_the_structures_mesh": 0.0, "parting_C2–H4_Å": 1.43, "bonded": "C to 4 Mo; C to 3 Mo; H to 1 Mo"}, "after": {"eV_against_the_top_on_the_structures_mesh": -1.05, "parting_C2–H4_Å": 3.22, "bonded": "C to 4 Mo; C to 3 Mo; H to 3 Mo"}}, "at_the_top": {"bonds_to_the_slab_Å": {"C1–Mo(s)": [2.15, 2.16, 2.22, 2.27], "C2–Mo(s)": [2.29, 2.33, 2.37], "H4–Mo(s)": [1.88]}, "own_bonds_Å": {"C1–C2": 1.44, "C2–H3": 1.1}, "bader_charge_e": -1.42, "bader_charges_e": {"C1": -0.86, "C2": -0.49, "H3": 0.07, "H4": -0.14}, "work_function_eV": {"clean": 4.45, "with_it": 4.34}, "d_band_centre_of_the_bonded_atoms_when_clean_eV": -0.21, "largest_move_of_a_slab_atom_Å": 0.13, "wavenumbers_cm-1": "761i 249 306 368 434 484 693 815 1029 1120 1525 2980", "structure_Å": "C1 0.00 0.00 0.18; C2 -0.24 1.35 0.62; H3 -0.67 1.54 1.61; H4 0.88 2.22 0.79; Mo(s) -1.27 0.86 -1.41; Mo(s) 0.83 -1.11 -1.46; Mo(s) 1.67 1.30 -0.65; Mo(s) -1.24 -1.76 0.02; Mo(s) -0.33 3.31 -0.70"}}, "run_times": ["a search for a fragment's poses with the learned potential PET-MAD (70 atoms): 170 s on 16 vCPUs (Intel Xeon).", "a search for a step's saddles with the learned potential PET-MAD (70 atoms): 227 s on 16 vCPUs (AMD EPYC).", "rev-vdW-DF2 search for a saddle and its ends in our DFT code, with the learned potential PET-MAD choosing the steps (70 atoms): 1,541 s on 16 vCPUs (Intel Xeon).", "rev-vdW-DF2 relaxation of a slab in our DFT code (66 atoms): 29 s on 16 vCPUs (AMD EPYC).", "rev-vdW-DF2 single point on a slab in our DFT code, with a search for lower electronic states, 3 runs (66 to 70 atoms): 16 to 365 s each on 16 vCPUs (AMD EPYC).", "r²SCAN+rVV10 single point on a slab in our DFT code, with a search for lower electronic states, 2 runs (66 to 70 atoms): 117 to 210 s each on 16 vCPUs (AMD EPYC).", "optB88-vdW single point on a slab in our DFT code, with a search for lower electronic states, 2 runs (66 to 70 atoms): 36 to 70 s each on 16 vCPUs (AMD EPYC).", "RPBE single point on a slab in our DFT code, with a search for lower electronic states, 2 runs (66 to 70 atoms): 34 to 45 s each on 16 vCPUs (AMD EPYC).", "searches for saddles and their ends with a learned potential, and not DFT (70 atoms): 17 s on one shared H100.", "rev-vdW-DF2 force constants of an adsorbate by finite differences in our DFT code (70 atoms): 388 s on 16 vCPUs (AMD EPYC)."]}